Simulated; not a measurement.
{"formula": "ScNi2Al2", "space_group": "P4/nmm", "property": "electric field gradients and quadrupole couplings", "method": {"name": "r²SCAN", "program": "our DFT code", "known_error": "In our tests on 74 crystals, 83 quadrupole couplings of various elements lay typically 10% from the measured ones, and within 25% four times in five, though small ones can be far off."}, "notes": ["The gradients are for atoms at rest. Vzz is the tensor's principal value of largest size. A coupling is the size of eQVzz/h, for the isotope's tabulated quadrupole moment Q (Stone, IAEA, INDC(NDS)-0833, 2021). A site's number counts its element's sites in the structure's order."], "caution": "Some of these results are doubtful; see the notes after them.", "structure": {"origin_choice": 2, "cell": {"a": 3.799, "c": 10.389}, "sites": [["Sc", "2c", 0.25, 0.25, 0.2605], ["Ni", "2a", 0.75, 0.25, 0], ["Ni", "2c", 0.25, 0.25, 0.643], ["Al", "2b", 0.75, 0.25, 0.5], ["Al", "2c", 0.25, 0.25, 0.867]], "relaxed_in": "r²SCAN", "starting_structure": "a guess, made by putting other elements into a known structure and scaling its cell"}, "values": {"sites": {"Sc": {"Vzz_1e21_V_per_m2": 2.46, "asymmetry": 0.0, "isotope": "45Sc", "quadrupole_coupling_size_MHz": 13.1, "highest_NQR_line_MHz": 2.81}, "Ni1": {"Vzz_1e21_V_per_m2": 0.11, "asymmetry": 0.0, "isotope": "61Ni", "quadrupole_coupling_size_MHz": 0.418, "highest_NQR_line_MHz": 0.209}, "Ni2": {"Vzz_1e21_V_per_m2": 0.83, "asymmetry": 0.0, "isotope": "61Ni", "quadrupole_coupling_size_MHz": 3.24, "highest_NQR_line_MHz": 1.62}, "Al1": {"Vzz_1e21_V_per_m2": -0.88, "asymmetry": 0.0, "Vzz_axis": "along c", "isotope": "27Al", "quadrupole_coupling_size_MHz": 3.11, "highest_NQR_line_MHz": 0.933}, "Al2": {"Vzz_1e21_V_per_m2": -1.7, "asymmetry": 0.0, "Vzz_axis": "along c (towards a neighbouring Ni)", "isotope": "27Al", "quadrupole_coupling_size_MHz": 6.04, "highest_NQR_line_MHz": 1.81}}}, "ground_state": {"method": "r²SCAN", "program": "our DFT code", "energy_above_hull_meV_per_atom": 138, "magnetic_order": "none"}, "notes_on_the_results": {"notes": ["By Löwdin's projections, Al1's p orbital along the axis of Vzz holds 0.97 electrons, and the two across it 0.77 each on average; Al2's p orbital along the axis of Vzz holds 0.90 electrons, and the two across it 0.86 each on average. These counts move charge from anions to cations, so they compare only between sites with like neighbours, and to about 0.03 electron. In our tests an imbalance of under 0.2 electron followed the gradient poorly.", "The gradient at Ni1 and Ni2 is less sure than the known error says. In our repeats of gradients over 0.3 × 10²¹ V/m² that passed our other checks, our DFT code's and VASP's sizes differed by over a quarter at 17 of 48 sites of Ni and 12 of 44 of Ir, against 4% of all others.", "At Sc, Ni1 and Ni2, a coarser mesh of k-points may change the gradient by up to a quarter, or by 0.04 × 10²¹ V/m² where it is small."]}, "run_times": {"this_property": ["Our DFT code, r²SCAN single point with electric field gradients (10 atoms, 2,700 k-points): 19 s on 16 vCPUs (AMD EPYC).", "Our DFT code, r²SCAN single point with electric field gradients (10 atoms, 1,200 k-points): 28 s on 4 vCPUs (AMD EPYC).", "Our DFT code, r²SCAN single point (10 atoms, 588 k-points): 23 s on 4 vCPUs (AMD EPYC).", "Together these used 8.5 vCPU-minutes."]}}